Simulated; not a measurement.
{"formula": "Y2MgAl2", "space_group": "P4/mbm", "property": "plasma frequency and Fermi velocity", "method": {"name": "r²SCAN", "program": "The DFT code and BoltzTraP2 26.3.1", "known_error": "In our tests on 28 metals, its plasma frequencies missed the measured ones by 13% in the median and were mostly too high, most of all in the magnets Fe and FeSn, at 1.7 and 2.6 times the measured."}, "notes": ["BoltzTraP2 interpolated the bands from 1452 irreducible k-points. The sums over the Fermi surface are at 300 K, without spin–orbit coupling. The plasma frequency is Drude's, unscreened. All electrons are taken to have one mean free path λ, which isn't calculated. Correlations that make electrons heavier are left out."], "values": {"plasma_frequency_eV": 3.33, "rms_fermi_velocity_1e5_m_per_s": 3.96, "resistivity_times_mean_free_path_1e-16_ohm_m2": 18.6, "lowest_plasma_frequency_eV": 3.23, "highest_plasma_frequency_eV": 3.38, "resistivity_times_mean_free_path_along_best_axis_1e-16_ohm_m2": 18.3, "resistivity_times_mean_free_path_along_worst_axis_1e-16_ohm_m2": 18.7}, "structure": {"cell": {"a": 7.416, "c": 4.462}, "sites": [["Y", "4g", 0.1705, 0.6705, 0], ["Mg", "2b", 0, 0, 0.5], ["Al", "4h", 0.374, 0.874, 0.5]], "relaxed_in": "r²SCAN", "starting_structure": "a calculated one from the Alexandria database"}, "ground_state": {"method": "r²SCAN", "program": "dft", "energy_above_hull_meV_per_atom": 14, "magnetic_order": "none"}, "notes_on_the_results": {"notes": ["The plasma frequency is 3.38 eV in the ab plane and 3.23 along c, with a root mean square of 3.33. On their own k-mesh, these sums have 0.66 states per eV and atom at the Fermi level.", "The resistivity times λ is 18.7 × 10⁻¹⁶ Ω m² in the ab plane and 18.3 along c, with a harmonic mean of 18.6."]}, "run_times": {"this_property": ["r²SCAN single point with band energies (10 atoms, 180 k-points, bands at 42 k-points): 14 s on 4 vCPUs (AMD EPYC).", "r²SCAN single point with band energies, 8 runs (10 atoms, 180 k-points): from 7 s (bands at 100 k-points) to 27 s (bands at 1,452 k-points) on 16 vCPUs (AMD EPYC), summing to 95 s.", "BoltzTraP2, band interpolation and Boltzmann transport, 5 runs (10 atoms, 9 bands): from 2 s (42 irreducible k-points) to 16 s (1,452 irreducible k-points) on 4 vCPUs (AMD EPYC), summing to 30 s.", "Together these used 28 vCPU-minutes."]}}